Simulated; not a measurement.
{"material": "amorphous SiO₂/largely crystalline HfO₂ with an oxide layer of 50% Ge and 50% Ti", "family": "dipole layers between amorphous silica and largely crystalline hafnia", "design": {"dopant": "Ge", "codopant": "Ti", "share": 50}, "added_cations_1e14_per_cm2": {"Ge": 3.63, "Ti": 3.63}, "method": "Learned potentials made this structure. NEP89 quenched the two films, and PET-MAD relaxed them, and then, with every mass set to 25 u, melted the middle of the stack at 5000 K, held it at 3200 K for 4.5 ps, cooled it to 1400 K in 9 ps and then to 100 K, and relaxed it. r²SCAN at 500 eV (PAW, Γ point, dipole correction) then relaxed it for up to 12 steps, towards 0.12 eV/Å. Atoms tagged 0 stayed where the potentials put them, and those tagged 2 moved as one body. The undoped stacks' and crystalline oxides' values were calculated beforehand in the DFT code, with the same PAW files. A threshold shift is the vacuum step of a blank, which is the same stack with a layer of HfO₂, less this stack's.", "check_against_measurements": "This method missed its check: for six elements, differences between mean shifts were 0.32 V off, where 0.25 was allowed and predicting no change gives 0.44. That supports a large change's direction, and not its size. The other quantities are unchecked. No measured shift was compared for Ge. Measured with Ti alone, in other stacks: about +0.25 V for 1 nm of its oxide (Maeng et al., Applied Physics Letters 96, 082905, 2010).", "limits": "There is no silicon channel, gate metal or fixed charge, and the layer was put at the interface by hand. The potentials have no explicit long-range electrostatics. PET-MAD's energies favour large dipoles more than r²SCAN's do, so it probably exaggerates differences between layers. The slab's free faces can set its gap. The melt's height is fixed by an assumed volume for each oxide, which the added thickness mostly repeats.", "note": "This is one small glass. Its step scatters from glass to glass by 0.6 to 1.2 V, depending on the layer, so only the mean of many is a prediction. A state's shares are as the DFT code divides it among the atoms, and another division would give other shares.", "zero_of_the_shifts": "The blank only adds HfO₂ to HfO₂, which should shift nothing, yet its vacuum step lies 0.26 ± 0.05 V from that of the stack with no layer, for an unknown cause. So the zero of these shifts is unsure by about that much, and those from the blank were mostly more negative than the measured ones. This layer's mean shift is negative from the blank and positive from the stack with no layer, so the calculation doesn't show which way it moves a threshold.", "threshold_shift_of_all_cells_V": {"mean": -0.12, "standard_error": 0.07, "cells": 124, "mean_from_the_stack_with_no_layer": 0.134}, "r2SCAN": {"vacuum_step_hafnia_less_silica_eV": 0.409, "slab_gap_eV": 2.081, "highest_filled_state_shares": {"O": 0.95, "Si": 0.0, "Hf": 0.05, "Ge": 0.0, "Ti": 0.0}, "lowest_empty_state_shares": {"O": 0.21, "Si": 0.02, "Hf": 0.0, "Ge": 0.0, "Ti": 0.77}, "threshold_shift_V": -1.143, "largest_force_left_eV_per_angstrom": 0.106, "dopants": {"Ge": {"effective_coordination_number": 4.25, "oxygen_bond_angstrom": 1.791, "share_of_its_oxygens_on_Si": 0.31, "share_of_its_oxygens_on_Hf": 0.56}, "Ti": {"effective_coordination_number": 3.85, "oxygen_bond_angstrom": 1.833, "share_of_its_oxygens_on_Si": 0.19, "share_of_its_oxygens_on_Hf": 0.75}}, "Si_O_Si_bridges": 41, "oxygens_on_one_Si": 14, "O_O_bonds": 0}, "structure_from_the_learned_potentials": {"cell_angstrom": [10.5, 10.5, 29.0], "elements": "O O Si O O O O O O O Si O O O Si Si O O Si Si O O Si Si O O Si O Si Si O Si Si Si Si Si O Si Si O Si O Si O O O O O Si O O O O O O Si O O O O O O O Si O O Si O O O O O O Hf Hf Hf O O O Hf O O O O O Hf O O O Hf Hf Hf O O O Hf O O O O O Hf O O O O O O O Hf O O O O Hf O Hf O O Hf Hf O O O Hf O O O O O Hf O Hf Hf Hf Hf O Hf O O O Hf O Hf Ge O Ti O O Ti Ge O O Ti O O O O Ge O O O Ge O Ti O O O", "tags": "101000101101001011110110100000111000111111111010111100001000001000010111221122212111221111121222212112122121221211111212211122222221111211122221111111111111111111111111", "positions_angstrom": [[8.842, 8.877, 10.076], [10.096, 2.97, 6.076], [2.199, 0.021, 11.055], [10.276, 7.886, 8.199], [8.275, 9.634, 7.556], [0.673, 5.413, 7.318], [8.315, 4.48, 10.472], [6.567, 9.819, 5.411], [1.079, 6.139, 9.702], [1.104, 0.569, 12.071], [7.968, 6.648, 6.425], [7.006, 6.34, 13.292], [10.433, 0.871, 7.621], [6.603, 4.826, 8.417], [6.565, 7.326, 12.098], [10.237, 1.318, 6.066], [4.456, 10.258, 16.669], [1.858, 8.549, 14.016], [10.214, 1.424, 11.993], [2.028, 5.376, 10.762], [8.426, 7.992, 5.569], [3.206, 1.284, 10.638], [7.504, 6.072, 14.831], [3.906, 7.888, 7.975], [3.132, 6.488, 11.141], [9.047, 0.356, 5.442], [1.273, 0.52, 8.452], [5.052, 3.951, 6.596], [8.095, 9.594, 5.943], [8.754, 8.41, 8.508], [5.753, 4.052, 10.704], [3.819, 7.943, 11.053], [2.945, 2.548, 9.617], [2.573, 0.771, 5.912], [4.541, 2.48, 7.046], [5.128, 10.182, 6.076], [2.953, 9.22, 11.557], [2.878, 1.123, 19.319], [8.842, 9.237, 11.705], [7.4, 8.701, 12.157], [6.863, 5.069, 10.037], [5.038, 7.842, 12.083], [3.408, 1.028, 16.487], [2.793, 4.051, 10.113], [3.42, 1.778, 17.913], [2.347, 10.496, 7.347], [8.774, 5.091, 14.939], [4.578, 6.407, 7.826], [8.903, 3.112, 9.805], [1.162, 4.864, 12.008], [6.738, 6.547, 10.654], [7.569, 2.153, 9.63], [7.896, 7.128, 7.994], [5.435, 1.147, 6.758], [3.135, 2.264, 6.25], [9.962, 4.317, 7.038], [9.262, 2.281, 15.705], [4.354, 2.448, 8.653], [2.32, 7.533, 7.736], [6.473, 6.124, 6.068], [8.878, 5.3, 6.315], [1.109, 0.936, 5.231], [4.171, 8.345, 9.506], [0.96, 6.769, 8.212], [9.624, 3.639, 8.485], [4.681, 8.892, 6.961], [5.628, 5.337, 7.219], [1.696, 2.074, 8.769], [3.78, 10.468, 5.152], [9.94, 8.532, 12.694], [10.341, 7.586, 15.558], [1.317, 10.089, 9.731], [5.72, 5.653, 21.837], [6.975, 2.151, 23.419], [10.037, 4.242, 16.217], [5.925, 2.284, 19.701], [8.443, 5.655, 22.024], [5.721, 2.152, 21.836], [5.683, 0.402, 23.793], [3.634, 8.294, 18.688], [5.681, 7.408, 23.793], [4.288, 0.954, 20.107], [2.646, 7.99, 16.76], [4.129, 0.109, 13.953], [0.428, 3.904, 23.785], [9.559, 7.403, 22.312], [3.721, 2.311, 15.55], [2.314, 10.075, 19.186], [6.86, 4.131, 19.305], [3.444, 9.061, 15.01], [6.376, 10.377, 17.65], [6.977, 9.15, 23.419], [7.777, 8.848, 17.947], [3.195, 2.154, 22.033], [5.724, 9.148, 21.835], [9.558, 3.903, 22.311], [0.429, 0.403, 23.786], [9.309, 7.87, 20.127], [8.445, 9.152, 22.025], [4.53, 3.768, 20.193], [6.983, 6.714, 19.618], [4.307, 7.406, 22.323], [1.034, 2.644, 16.742], [8.125, 7.401, 23.842], [2.87, 3.903, 23.845], [4.142, 7.109, 20.197], [5.682, 3.906, 23.794], [1.707, 2.164, 19.615], [8.122, 3.903, 23.837], [1.72, 9.152, 23.418], [9.644, 3.926, 20.274], [0.428, 7.403, 23.786], [5.422, 9.154, 19.034], [6.314, 2.426, 14.539], [5.188, 5.535, 19.368], [4.758, 7.645, 15.031], [10.296, 2.18, 19.333], [0.471, 5.647, 21.829], [1.203, 5.327, 17.143], [1.721, 5.651, 23.417], [6.977, 5.653, 23.418], [4.158, 4.684, 17.697], [7.027, 0.466, 19.578], [9.235, 3.619, 17.977], [9.558, 0.404, 22.313], [3.193, 9.156, 22.033], [2.869, 0.404, 23.848], [3.194, 5.655, 22.031], [0.468, 2.151, 21.831], [8.124, 0.402, 23.84], [4.309, 0.404, 22.324], [9.801, 0.387, 20.227], [4.595, 1.936, 13.605], [0.283, 9.21, 19.545], [7.25, 8.689, 19.985], [4.31, 3.906, 22.321], [7.352, 0.238, 15.928], [2.724, 3.974, 16.51], [6.342, 1.948, 17.585], [0.47, 9.148, 21.831], [8.441, 2.152, 22.024], [1.722, 2.153, 23.417], [2.867, 7.403, 23.846], [8.53, 5.203, 19.234], [8.851, 7.826, 16.845], [10.293, 8.581, 17.686], [5.883, 2.312, 10.287], [3.509, 5.182, 15.208], [10.193, 10.395, 14.94], [1.105, 7.185, 17.283], [0.182, 8.817, 14.294], [10.256, 0.686, 17.866], [10.461, 2.537, 13.13], [4.756, 6.139, 16.078], [9.186, 6.191, 17.547], [4.884, 6.981, 17.776], [2.048, 0.265, 16.04], [6.335, 5.34, 15.688], [1.378, 3.628, 13.246], [7.728, 7.562, 15.518], [10.021, 2.282, 10.618], [8.998, 0.346, 11.968], [0.221, 1.075, 16.211], [2.951, 2.919, 12.985], [7.38, 1.987, 15.888], [1.126, 4.241, 14.83], [5.652, 1.6, 11.824], [1.607, 7.571, 19.042]]}, "structure_after_r2SCAN": {"cell_angstrom": [10.5, 10.5, 29.0], "elements": "O O Si O O O O O O O Si O O O Si Si O O Si Si O O Si Si O O Si O Si Si O Si Si Si Si Si O Si Si O Si O Si O O O O O Si O O O O O O Si O O O O O O O Si O O Si O O O O O O Hf Hf Hf O O O Hf O O O O O Hf O O O Hf Hf Hf O O O Hf O O O O O Hf O O O O O O O Hf O O O O Hf O Hf O O Hf Hf O O O Hf O O O O O Hf O Hf Hf Hf Hf O Hf O O O Hf O Hf Ge O Ti O O Ti Ge O O Ti O O O O Ge O O O Ge O Ti O O O", "tags": "101000101101001011110110100000111000111111111010111100001000001000010111221122212111221111121222212112122121221211111212211122222221111211122221111111111111111111111111", "positions_angstrom": [[8.802, 8.884, 10.057], [10.096, 2.97, 6.076], [2.131, 0.024, 11.068], [10.276, 7.886, 8.199], [8.275, 9.634, 7.556], [0.673, 5.413, 7.318], [8.313, 4.522, 10.46], [6.567, 9.819, 5.411], [1.06, 6.144, 9.688], [1.034, 0.568, 12.077], [7.968, 6.648, 6.425], [6.859, 6.374, 13.247], [10.433, 0.871, 7.621], [6.603, 4.826, 8.417], [6.476, 7.366, 12.056], [10.237, 1.318, 6.066], [4.178, 10.284, 16.612], [1.686, 8.578, 13.968], [10.15, 1.431, 12.002], [1.997, 5.365, 10.739], [8.426, 7.992, 5.569], [3.153, 1.275, 10.636], [7.365, 6.145, 14.784], [3.906, 7.888, 7.975], [3.106, 6.471, 11.114], [9.047, 0.356, 5.442], [1.273, 0.52, 8.452], [5.052, 3.951, 6.596], [8.095, 9.594, 5.943], [8.754, 8.41, 8.508], [5.753, 4.051, 10.71], [3.746, 7.946, 11.037], [2.927, 2.545, 9.617], [2.573, 0.771, 5.912], [4.541, 2.48, 7.046], [5.128, 10.182, 6.076], [2.85, 9.194, 11.536], [2.504, 1.074, 19.252], [8.757, 9.258, 11.676], [7.293, 8.75, 12.086], [6.846, 5.08, 10.042], [4.957, 7.884, 12.066], [3.108, 1.039, 16.44], [2.787, 4.058, 10.084], [3.068, 1.764, 17.868], [2.347, 10.496, 7.347], [8.642, 5.183, 14.825], [4.578, 6.407, 7.826], [8.899, 3.14, 9.818], [1.058, 4.858, 11.919], [6.666, 6.567, 10.62], [7.568, 2.182, 9.651], [7.896, 7.128, 7.994], [5.435, 1.147, 6.758], [3.135, 2.264, 6.25], [9.962, 4.317, 7.038], [8.985, 2.361, 15.562], [4.354, 2.448, 8.653], [2.32, 7.533, 7.736], [6.473, 6.124, 6.068], [8.878, 5.3, 6.315], [1.109, 0.936, 5.231], [4.145, 8.362, 9.5], [0.96, 6.769, 8.212], [9.624, 3.639, 8.485], [4.681, 8.892, 6.961], [5.628, 5.337, 7.219], [1.699, 2.079, 8.741], [3.78, 10.468, 5.152], [9.816, 8.52, 12.656], [10.165, 7.656, 15.544], [1.269, 10.101, 9.73], [5.331, 5.542, 21.779], [6.586, 2.04, 23.36], [9.817, 4.285, 16.14], [5.565, 2.257, 19.659], [8.054, 5.544, 21.965], [5.332, 2.041, 21.778], [5.294, 0.292, 23.735], [3.347, 8.265, 18.65], [5.292, 7.297, 23.734], [3.916, 0.894, 20.035], [2.375, 8.048, 16.718], [3.948, 0.108, 13.875], [0.039, 3.793, 23.727], [9.17, 7.293, 22.253], [3.494, 2.296, 15.496], [1.957, 10.021, 19.131], [6.533, 4.096, 19.267], [3.263, 9.076, 14.984], [6.091, 10.386, 17.61], [6.588, 9.039, 23.36], [7.473, 8.829, 17.921], [2.806, 2.043, 21.974], [5.334, 9.038, 21.777], [9.168, 3.793, 22.252], [0.04, 0.292, 23.727], [8.988, 7.688, 20.089], [8.056, 9.042, 21.966], [4.166, 3.709, 20.126], [6.635, 6.673, 19.565], [3.918, 7.296, 22.265], [0.817, 2.69, 16.455], [7.735, 7.291, 23.783], [2.48, 3.793, 23.787], [3.803, 7.053, 20.148], [5.292, 3.795, 23.735], [1.299, 2.086, 19.526], [7.733, 3.793, 23.779], [1.331, 9.042, 23.36], [9.215, 3.801, 20.214], [0.038, 7.293, 23.727], [5.126, 9.123, 18.962], [6.084, 2.485, 14.528], [4.863, 5.482, 19.336], [4.563, 7.654, 15.038], [9.884, 2.062, 19.291], [0.082, 5.537, 21.771], [0.978, 5.356, 17.051], [1.332, 5.54, 23.359], [6.587, 5.543, 23.36], [3.925, 4.644, 17.595], [6.688, 0.451, 19.533], [8.959, 3.661, 17.873], [9.169, 0.294, 22.254], [2.804, 9.045, 21.974], [2.479, 0.293, 23.789], [2.804, 5.544, 21.973], [0.078, 2.041, 21.772], [7.735, 0.291, 23.782], [3.92, 0.294, 22.266], [9.46, 0.22, 20.125], [4.412, 1.941, 13.595], [0.013, 9.025, 19.617], [6.908, 8.624, 19.933], [3.92, 3.795, 22.263], [7.112, 0.275, 15.915], [2.501, 4.013, 16.372], [6.041, 1.945, 17.547], [0.081, 9.038, 21.772], [8.052, 2.042, 21.966], [1.333, 2.042, 23.359], [2.478, 7.293, 23.788], [8.222, 5.173, 19.176], [8.603, 7.87, 16.842], [10.017, 8.624, 17.697], [5.873, 2.309, 10.307], [3.422, 5.135, 15.078], [9.96, 10.448, 14.782], [0.846, 7.211, 17.201], [0.014, 8.85, 14.264], [9.869, 0.845, 17.675], [10.368, 2.537, 13.146], [4.597, 6.11, 16.034], [8.904, 6.217, 17.492], [4.559, 6.939, 17.74], [1.771, 0.271, 15.957], [6.231, 5.403, 15.684], [1.242, 3.684, 13.215], [7.572, 7.647, 15.434], [10.017, 2.316, 10.631], [8.926, 0.368, 11.912], [-0.065, 1.15, 16.052], [2.796, 2.944, 12.926], [7.14, 2.028, 15.887], [0.951, 4.444, 14.715], [5.568, 1.611, 11.826], [1.333, 7.496, 18.986]]}, "run_times": ["melt and quench of 2 cells with the learned potential PET-MAD, 64 runs (168 atoms): 2,103 to 5,665 s each on 4 vCPUs (AMD EPYC, Intel Xeon).", "r²SCAN relaxation, 126 runs (168 atoms): 106 to 608 s each on 16 vCPUs (AMD EPYC, Intel Xeon).", "HSE06 single point, 4 runs (168 atoms): 455 to 755 s each on 16 vCPUs (AMD EPYC)."]}